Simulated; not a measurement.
{"formula": "Ba2PuTiO6", "space_group": "Fm-3m", "property": "orbital make-up of the electronic states", "method": {"name": "r²SCAN+U (U = 1 eV on Pu and 1.4 eV on Ti), with Löwdin's projections of the states", "program": "dft", "known_error": "We haven't tested it with a U on an f shell, and without a U another choice of orbitals often changes a share by 10 to 60% of itself, and typically moves a centre by 0.1 eV, or by 0.3 for an early metal's d and 0.7 for a metal's p."}, "notes": ["The DFT code projects the states on free atoms' orbitals, made orthogonal by Löwdin's method, and our own script averages over energy, so counts and shares are approximate.", "A shell's centre is the mean energy of the middle 80% of its filled states, over all its element's atoms, and its marks are the means around their 10% and 90% points. Its count includes its share of the bonds, so a formally empty shell has one too.", "What a shell has below the lowest energy that is counted, as in the 2s bands of N, O and F, is left out, so its count can be short.", "Energies are from the valence-band top, and states are counted down to −12 eV, or −17 for Ba 5p. A shell may have gaps between its marks, so its centre is a mean and needn't be a level. Weight in a distant band can pull a mark far out, and the centre too.", "The U lowers the filled states of the shell that it acts on and raises the empty ones, so these figures depend on its size.", "In reality the 5f states of Pu are much changed by spin–orbit coupling and by correlation, which are left out, so their figures are only a rough guide.", "The shares of the highest filled and the lowest empty state are means over any states that are degenerate with them. Those within 0.3 eV can differ, since a flatter band nearby can outweigh that state.", "The rest of the states lies in shells that aren't named, such as most elements' outer s, or in no orbital, as between the atoms. Most metals' empty p shells aren't projected on, so their neighbours' counts and shares take in part of that weight.", "The empty d shell of Ba is projected on for the shares, and not for the counts.", "The d shells of Ba and Pu are wide enough to take in part of the neighbours' states, so their weight in the filled states can be too high.", "These states are calculated without spin–orbit coupling, which would split Ba 5p.", "The remaining notes are on the crystal's structure and ground state.", "With spin–orbit coupling a gap in r²SCAN+U is usually too narrow, so it needn't be nearer the real one than the gap without.", "r²SCAN+U can choose the wrong magnetic order, or give one to a crystal that really has none."], "caution": "The crystal's structure or ground state is in some doubt; see the notes after the results.", "values": {"filled_shells": {"Ba 5p": {"electrons_per_atom": 5.9, "centre_eV": -11.75, "lower_mark_eV": -12.0, "upper_mark_eV": -10.9}, "Pu 6d": {"electrons_per_atom": 1.6, "centre_eV": -3.56, "lower_mark_eV": -7.0, "upper_mark_eV": -2.4}, "Pu 5f": {"electrons_per_atom": 4.8, "centre_eV": -1.32, "lower_mark_eV": -3.3, "upper_mark_eV": -0.2}, "Ti 3d": {"electrons_per_atom": 1.9, "centre_eV": -3.74, "lower_mark_eV": -4.6, "upper_mark_eV": -2.5}, "O 2p": {"electrons_per_atom": 5.0, "centre_eV": -2.76, "lower_mark_eV": -4.3, "upper_mark_eV": -1.3}}, "shares_within_0.3_eV_of_the_valence_band_top_percent": {"Pu 5f": 68, "O 2p": 27, "Ti 3d": 1, "Ba 5d": 1, "the rest": 2}, "shares_within_0.3_eV_of_the_conduction_band_bottom_percent": {"Pu 5f": 83, "O 2p": 8, "Ti 3d": 5, "Ba 5d": 1, "the rest": 3}, "shares_of_the_highest_filled_state_percent": {"Pu 5f": 73, "O 2p": 25, "the rest": 2}, "shares_of_the_lowest_empty_state_percent": {"Pu 5f": 85, "Ti 3d": 7, "O 2p": 5, "the rest": 3}, "other_spins_edge_below_the_valence_band_top_eV": 1.06, "other_spins_edge_above_the_conduction_band_bottom_eV": 0.79, "top_and_bottom_have_opposite_spins": false}, "structure": {"cell": {"a": 8.395}, "sites": [["Ba", "8c", 0.25, 0.25, 0.25], ["Pu", "4a", 0, 0, 0], ["Ti", "4b", 0.5, 0.5, 0.5], ["O", "24e", 0.264, 0, 0]], "relaxed_in": "r²SCAN+U (U = 1 eV on Pu and 1.4 eV on Ti)", "starting_structure": "a calculated one from the Open Quantum Materials Database"}, "ground_state": {"method": "r²SCAN+U", "program": "dft", "energy_above_hull_meV_per_atom": 12, "magnetic_order": "ferromagnetic", "kind_of_order_is_decided_in_this_method": false}, "notes_on_the_results": {"notes": ["The highest energy at which Ba 5p holds most of the states is −11.50 eV, and the next band begins 6.60 eV above that.", "The remaining notes are on the crystal's structure and ground state.", "The ground state's moments on plutonium are the spins alone, without the orbital moments that spin–orbit coupling brings. The real moments on plutonium, and their order, may be quite different, or they may vanish.", "The magnetic order is undecided, since the lowest states are too close to rank with confidence.", "The gap depends on the order: in r²SCAN+U and on the same k-points, another state, with opposed spins and no net moment, has a gap that is 0.17 eV wider.", "An order of the f orbitals strains the crystal by up to 0.5% and shifts atoms by up to 0.02 Å, which is averaged out in the structure that is given.", "The electrons with a U may settle in several states, and this is the lowest that a search found in this cell."]}, "run_times": {"this_property": ["r²SCAN+U single point with density of states, 2 runs (10 atoms, 5×5×5 k-mesh, 12×12×12 k-mesh for the density of states, spin-polarised): 15 to 20 s each on 16 vCPUs (AMD EPYC).", "Of these, the runs added for the analysis of the shells (methods run: r²SCAN+U) used 5.3 vCPU-minutes.", "Of these, the runs added for the analysis of the band edges (methods run: r²SCAN+U) used 4.0 vCPU-minutes.", "A calculation may also rest on runs that weren't added for it."]}}